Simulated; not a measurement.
{"formula": "Ba2NpTiO6", "space_group": "Fm-3m", "property": "Bader charges", "method": {"name": "r²SCAN+U (U = 1 eV on Np and 1.4 eV on Ti), with Bader's analysis of the density", "program": "our DFT code", "known_error": "In our tests on over 100 crystals, our DFT code's and VASP's mean charges of an element differed by 0.01 e in the median, and by about 0.3 e at most, in perchlorates, where our DFT code's match a calculation with all the electrons."}, "notes": ["A Bader charge is not an oxidation state: in a salt it's usually smaller, and in an alloy it also counts how the atoms share the space.", "Our own script averages the atoms' charges, and gives any maximum of the density on a bond between two like atoms of a non-metal or metalloid to those atoms.", "The values leave out spin–orbit coupling.", "The remaining notes are on the crystal's structure and ground state.", "The ground state's moments on neptunium are the spins alone, without the orbital moments that spin–orbit coupling brings. The real moments on neptunium, and their order, may be quite different, or they may vanish.", "With spin–orbit coupling a gap in r²SCAN+U is usually too narrow, so it needn't be nearer the real one than the gap without.", "r²SCAN+U can choose the wrong magnetic order, or give one to a crystal that really has none."], "values": {"mean_charges_e": {"Ba": 1.58, "Np": 2.44, "Ti": 2.39, "O": -1.33}, "mean_basin_volumes_Å3": {"Ba": 22.7, "Np": 15.5, "Ti": 6.8, "O": 13.5}}, "structure": {"cell": {"a": 8.414}, "sites": [["Ba", "8c", 0.25, 0.25, 0.25], ["Np", "4a", 0, 0, 0], ["Ti", "4b", 0.5, 0.5, 0.5], ["O", "24e", 0.2644, 0, 0]], "relaxed_in": "r²SCAN+U (U = 1 eV on Np and 1.4 eV on Ti)", "starting_structure": "a calculated one from the Open Quantum Materials Database"}, "ground_state": {"method": "r²SCAN+U", "program": "our DFT code", "energy_above_hull_meV_per_atom": 13, "magnetic_order": "antiferromagnetic"}, "run_times": {"this_property": ["Our DFT code, r²SCAN+U single point with Bader charges (20 atoms, 256 k-points, spin-polarised): 51 s on 16 vCPUs (Intel Xeon)."]}}